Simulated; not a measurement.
{"material": "amorphous P₀.₇Y₀.₃O₁.₆N₀.₄ on GaN", "family": "amorphous insulators on GaN and silicon carbide", "design": {"channel": "GaN", "host": "P", "guest": "Y", "share": 0.3, "nitrogen": 0.2}, "what": "one periodic stack of amorphous P₀.₇Y₀.₃O₁.₆N₀.₄ and GaN(0001), with two interfaces", "formula": "Ga120Y12H18N138O70P28", "method": "Quenched from the melt with the learned potential PET-MAD, and partly relaxed in r²SCAN with the channel's inner planes held. The barriers use this stack's line-up, HSE06 edges for the channel, and dielectric-dependent PBE0 edges for the vibrating glass. The channel is two mirrored halves, whose backs are capped with hydrogen and face each other across a gap.", "check_against_measurements": {"summary": "Barriers for holes were compared with 18 photoemission values from three groups, mostly of simple oxides on GaN. A change of insulator within one group's values was 0.63 eV off, against 1.03 eV for predicting no change, but among the metal oxides alone it was hardly better than predicting no change. Barriers for electrons failed the same check (1.6 eV off, no better than no change), and oxynitrides, the interface's own dipole and the other properties are unchecked.", "properties": {"barrier for holes": {"bar": "missed, with an error in a change of 0.63 eV, where 0.5 was allowed and predicting no change gives 1.03", "least_change_taken_as_resolved": "0.65 eV"}}, "failed": {"barrier for electrons": "an error in a change of 1.63 eV, against a bar of 0.50 and 1.60 for predicting no change"}}, "known_limit": "Against 12 measured cases on GaN and SiC, ten of this method's conduction edges were within about 0.8 eV, as often high as low. MgO's was about 3 eV too low, and that of an oxide of Al and Ti 1.5 eV too high. So a change in the barrier for electrons between insulators was no better than predicting none.", "caveats": ["By our own rule, a cell is partly crystallised if its cations' strongest Bragg peak is over half a perfect crystal's. Glassy ones have 0.15 to 0.4 of it, and some lie between.", "The hybrid's gaps of these glasses can miss those of real films by about 2 eV either way. Silica's is 9.9 eV against a measured 8.9 (Afanas'ev and Stesmans, 2000), and MgO's barriers on GaN are 2.3 eV for holes and 0.1 for electrons, against a measured 1.2 and 2.8 (Supardan and colleagues, 2019)."], "quench_ps": 13.8, "partly_crystallised": false, "strongest_bragg_peak_of_the_cations": 0.28, "barriers_ev": {"electrons": 3.795, "holes": 0.521}, "r2scan_gap_at_one_k_point_ev": 0.703, "largest_force_left_ev_angstrom": 0.119, "structure_from_learned_potential": {"lattice_angstrom": [[9.567, 5.524, 0.0], [-9.567, 5.524, 0.0], [0.0, 0.0, 50.626]], "sites_fractional": [["Ga", 0.0016, 0.5021, 0.5516], ["Ga", 0.1712, 0.8392, 0.5565], ["Ga", 0.9995, 0.9996, 0.548], ["Ga", 0.1677, 0.337, 0.5536], ["Ga", 0.332, 0.6685, 0.5523], ["Ga", 0.34, 0.1661, 0.5526], ["Ga", 0.4961, 0.4985, 0.551], ["Ga", 0.6653, 0.8346, 0.554], ["Ga", 0.5015, 0.0013, 0.5563], ["Ga", 0.6659, 0.3392, 0.5561], ["Ga", 0.8339, 0.6647, 0.5547], ["Ga", 0.8309, 0.1682, 0.5541], ["N", 0.1664, 0.6725, 0.541], ["N", 0.3377, 0.0008, 0.5411], ["N", 0.1695, 0.1686, 0.543], ["N", 0.3306, 0.501, 0.5399], ["N", 0.4995, 0.8334, 0.5412], ["N", 0.5021, 0.3345, 0.5398], ["N", 0.668, 0.6681, 0.5425], ["N", 0.8337, 0.0014, 0.5408], ["N", 0.6661, 0.1726, 0.5424], ["N", 0.8333, 0.4995, 0.5416], ["N", 0.9993, 0.8324, 0.542], ["N", 0.9984, 0.3308, 0.541], ["Ga", 0.167, 0.6683, 0.5028], ["Ga", 0.3345, 0.9993, 0.5031], ["Ga", 0.1689, 0.1687, 0.5024], ["Ga", 0.3329, 0.5005, 0.502], ["Ga", 0.4997, 0.834, 0.5029], ["Ga", 0.5013, 0.3331, 0.5022], ["Ga", 0.6674, 0.6675, 0.5031], ["Ga", 0.8319, 0.0004, 0.5021], ["Ga", 0.6655, 0.1676, 0.5037], ["Ga", 0.8322, 0.4987, 0.5029], ["Ga", 0.0005, 0.8312, 0.5027], ["Ga", 0.9992, 0.3324, 0.5026], ["N", 0.0, 0.5, 0.4903], ["N", 0.1667, 0.8333, 0.4903], ["N", 0.0, 0.0, 0.4903], ["N", 0.1667, 0.3333, 0.4903], ["N", 0.3333, 0.6667, 0.4903], ["N", 0.3333, 0.1667, 0.4903], ["N", 0.5, 0.5, 0.4903], ["N", 0.6667, 0.8333, 0.4903], ["N", 0.5, 0.0, 0.4903], ["N", 0.6667, 0.3333, 0.4903], ["N", 0.8333, 0.6667, 0.4903], ["N", 0.8333, 0.1667, 0.4903], ["Ga", 0.0, 0.5, 0.4516], ["Ga", 0.1667, 0.8333, 0.4516], ["Ga", 0.0, 0.0, 0.4516], ["Ga", 0.1667, 0.3333, 0.4516], ["Ga", 0.3333, 0.6667, 0.4516], ["Ga", 0.3333, 0.1667, 0.4516], ["Ga", 0.5, 0.5, 0.4516], ["Ga", 0.6667, 0.8333, 0.4516], ["Ga", 0.5, 0.0, 0.4516], ["Ga", 0.6667, 0.3333, 0.4516], ["Ga", 0.8333, 0.6667, 0.4516], ["Ga", 0.8333, 0.1667, 0.4516], ["N", 0.1667, 0.6667, 0.439], ["N", 0.3333, 1.0, 0.439], ["N", 0.1667, 0.1667, 0.439], ["N", 0.3333, 0.5, 0.439], ["N", 0.5, 0.8333, 0.439], ["N", 0.5, 0.3333, 0.439], ["N", 0.6667, 0.6667, 0.439], ["N", 0.8333, 1.0, 0.439], ["N", 0.6667, 0.1667, 0.439], ["N", 0.8333, 0.5, 0.439], ["N", 0.0, 0.8333, 0.439], ["N", 1.0, 0.3333, 0.439], ["Ga", 0.1667, 0.6667, 0.4003], ["Ga", 0.3333, 1.0, 0.4003], ["Ga", 0.1667, 0.1667, 0.4003], ["Ga", 0.3333, 0.5, 0.4003], ["Ga", 0.5, 0.8333, 0.4003], ["Ga", 0.5, 0.3333, 0.4003], ["Ga", 0.6667, 0.6667, 0.4003], ["Ga", 0.8333, 1.0, 0.4003], ["Ga", 0.6667, 0.1667, 0.4003], ["Ga", 0.8333, 0.5, 0.4003], ["Ga", 0.0, 0.8333, 0.4003], ["Ga", 1.0, 0.3333, 0.4003], ["N", 0.0, 0.5, 0.3877], ["N", 0.1667, 0.8333, 0.3877], ["N", 0.0, 0.0, 0.3877], ["N", 0.1667, 0.3333, 0.3877], ["N", 0.3333, 0.6667, 0.3877], ["N", 0.3333, 0.1667, 0.3877], ["N", 0.5, 0.5, 0.3877], ["N", 0.6667, 0.8333, 0.3877], ["N", 0.5, 0.0, 0.3877], ["N", 0.6667, 0.3333, 0.3877], ["N", 0.8333, 0.6667, 0.3877], ["N", 0.8333, 0.1667, 0.3877], ["Ga", 0.0, 0.5, 0.349], ["Ga", 0.1667, 0.8333, 0.349], ["Ga", 0.0, 0.0, 0.349], ["Ga", 0.1667, 0.3333, 0.349], ["Ga", 0.3333, 0.6667, 0.349], ["Ga", 0.3333, 0.1667, 0.349], ["Ga", 0.5, 0.5, 0.349], ["Ga", 0.6667, 0.8333, 0.349], ["Ga", 0.5, 0.0, 0.349], ["Ga", 0.6667, 0.3333, 0.349], ["Ga", 0.8333, 0.6667, 0.349], ["Ga", 0.8333, 0.1667, 0.349], ["N", 0.1667, 0.6667, 0.3364], ["N", 0.3333, 1.0, 0.3364], ["N", 0.1667, 0.1667, 0.3364], ["N", 0.3333, 0.5, 0.3364], ["N", 0.5, 0.8333, 0.3364], ["N", 0.5, 0.3333, 0.3364], ["N", 0.6667, 0.6667, 0.3364], ["N", 0.8333, 1.0, 0.3364], ["N", 0.6667, 0.1667, 0.3364], ["N", 0.8333, 0.5, 0.3364], ["N", 0.0, 0.8333, 0.3364], ["N", 1.0, 0.3333, 0.3364], ["H", 0.3333, 1.0, 0.3162], ["H", 0.1667, 0.1667, 0.3162], ["H", 0.3333, 0.5, 0.3162], ["H", 0.5, 0.8333, 0.3162], ["H", 0.6667, 0.6667, 0.3162], ["H", 0.6667, 0.1667, 0.3162], ["H", 0.8333, 0.5, 0.3162], ["H", 0.0, 0.8333, 0.3162], ["H", 1.0, 0.3333, 0.3162], ["Ga", 0.0004, 0.4955, 0.0008], ["Ga", 0.1747, 0.8374, 0.0018], ["Ga", 0.9993, 0.0044, 0.0001], ["Ga", 0.1664, 0.3363, 0.0017], ["Ga", 0.3421, 0.674, 0.0014], ["Ga", 0.3315, 0.1658, 0.0026], ["Ga", 0.4913, 0.4917, 0.9983], ["Ga", 0.669, 0.839, 0.9978], ["Ga", 0.503, 0.0006, 0.0003], ["Ga", 0.6594, 0.3239, 0.9987], ["Ga", 0.8496, 0.6753, 0.9954], ["Ga", 0.8377, 0.1689, 0.0004], ["N", 0.1682, 0.6644, 0.0127], ["N", 0.3392, 0.002, 0.0141], ["N", 0.1648, 0.1691, 0.0137], ["N", 0.3364, 0.504, 0.013], ["N", 0.507, 0.8385, 0.0141], ["N", 0.5002, 0.3335, 0.0128], ["N", 0.6699, 0.6649, 0.0068], ["N", 0.832, 0.9997, 0.0136], ["N", 0.6705, 0.1675, 0.0126], ["N", 0.8301, 0.4998, 0.0094], ["N", 0.0046, 0.8377, 0.0118], ["N", 0.0, 0.3329, 0.0146], ["Ga", 0.1671, 0.6658, 0.0514], ["Ga", 0.3347, 0.0001, 0.052], ["Ga", 0.1656, 0.1666, 0.0518], ["Ga", 0.334, 0.5006, 0.0514], ["Ga", 0.5017, 0.8347, 0.0518], ["Ga", 0.5005, 0.3338, 0.0514], ["Ga", 0.6674, 0.6669, 0.0496], ["Ga", 0.8327, 0.0, 0.0514], ["Ga", 0.6675, 0.1667, 0.0511], ["Ga", 0.8324, 0.5001, 0.0501], ["Ga", 0.0001, 0.8339, 0.0509], ["Ga", 0.9997, 0.3327, 0.0521], ["N", 0.0, 0.5, 0.0639], ["N", 0.1667, 0.8333, 0.0639], ["N", 0.0, 0.0, 0.0639], ["N", 0.1667, 0.3333, 0.0639], ["N", 0.3333, 0.6667, 0.0639], ["N", 0.3333, 0.1667, 0.0639], ["N", 0.5, 0.5, 0.0639], ["N", 0.6667, 0.8333, 0.0639], ["N", 0.5, 0.0, 0.0639], ["N", 0.6667, 0.3333, 0.0639], ["N", 0.8333, 0.6667, 0.0639], ["N", 0.8333, 0.1667, 0.0639], ["Ga", 0.0, 0.5, 0.1026], ["Ga", 0.1667, 0.8333, 0.1026], ["Ga", 0.0, 0.0, 0.1026], ["Ga", 0.1667, 0.3333, 0.1026], ["Ga", 0.3333, 0.6667, 0.1026], ["Ga", 0.3333, 0.1667, 0.1026], ["Ga", 0.5, 0.5, 0.1026], ["Ga", 0.6667, 0.8333, 0.1026], ["Ga", 0.5, 0.0, 0.1026], ["Ga", 0.6667, 0.3333, 0.1026], ["Ga", 0.8333, 0.6667, 0.1026], ["Ga", 0.8333, 0.1667, 0.1026], ["N", 0.1667, 0.6667, 0.1152], ["N", 0.3333, 1.0, 0.1152], ["N", 0.1667, 0.1667, 0.1152], ["N", 0.3333, 0.5, 0.1152], ["N", 0.5, 0.8333, 0.1152], ["N", 0.5, 0.3333, 0.1152], ["N", 0.6667, 0.6667, 0.1152], ["N", 0.8333, 1.0, 0.1152], ["N", 0.6667, 0.1667, 0.1152], ["N", 0.8333, 0.5, 0.1152], ["N", 0.0, 0.8333, 0.1152], ["N", 1.0, 0.3333, 0.1152], ["Ga", 0.1667, 0.6667, 0.1539], ["Ga", 0.3333, 1.0, 0.1539], ["Ga", 0.1667, 0.1667, 0.1539], ["Ga", 0.3333, 0.5, 0.1539], ["Ga", 0.5, 0.8333, 0.1539], ["Ga", 0.5, 0.3333, 0.1539], ["Ga", 0.6667, 0.6667, 0.1539], ["Ga", 0.8333, 1.0, 0.1539], ["Ga", 0.6667, 0.1667, 0.1539], ["Ga", 0.8333, 0.5, 0.1539], ["Ga", 0.0, 0.8333, 0.1539], ["Ga", 1.0, 0.3333, 0.1539], ["N", 0.0, 0.5, 0.1665], ["N", 0.1667, 0.8333, 0.1665], ["N", 0.0, 0.0, 0.1665], ["N", 0.1667, 0.3333, 0.1665], ["N", 0.3333, 0.6667, 0.1665], ["N", 0.3333, 0.1667, 0.1665], ["N", 0.5, 0.5, 0.1665], ["N", 0.6667, 0.8333, 0.1665], ["N", 0.5, 0.0, 0.1665], ["N", 0.6667, 0.3333, 0.1665], ["N", 0.8333, 0.6667, 0.1665], ["N", 0.8333, 0.1667, 0.1665], ["Ga", 0.0, 0.5, 0.2052], ["Ga", 0.1667, 0.8333, 0.2052], ["Ga", 0.0, 0.0, 0.2052], ["Ga", 0.1667, 0.3333, 0.2052], ["Ga", 0.3333, 0.6667, 0.2052], ["Ga", 0.3333, 0.1667, 0.2052], ["Ga", 0.5, 0.5, 0.2052], ["Ga", 0.6667, 0.8333, 0.2052], ["Ga", 0.5, 0.0, 0.2052], ["Ga", 0.6667, 0.3333, 0.2052], ["Ga", 0.8333, 0.6667, 0.2052], ["Ga", 0.8333, 0.1667, 0.2052], ["N", 0.1667, 0.6667, 0.2178], ["N", 0.3333, 1.0, 0.2178], ["N", 0.1667, 0.1667, 0.2178], ["N", 0.3333, 0.5, 0.2178], ["N", 0.5, 0.8333, 0.2178], ["N", 0.5, 0.3333, 0.2178], ["N", 0.6667, 0.6667, 0.2178], ["N", 0.8333, 1.0, 0.2178], ["N", 0.6667, 0.1667, 0.2178], ["N", 0.8333, 0.5, 0.2178], ["N", 0.0, 0.8333, 0.2178], ["N", 1.0, 0.3333, 0.2178], ["H", 0.3333, 1.0, 0.238], ["H", 0.1667, 0.1667, 0.238], ["H", 0.3333, 0.5, 0.238], ["H", 0.5, 0.8333, 0.238], ["H", 0.6667, 0.6667, 0.238], ["H", 0.6667, 0.1667, 0.238], ["H", 0.8333, 0.5, 0.238], ["H", 0.0, 0.8333, 0.238], ["H", 1.0, 0.3333, 0.238], ["Y", 0.3465, 0.9723, 0.6201], ["O", 0.4645, 0.7177, 0.7911], ["P", 0.1612, 0.4988, 0.5978], ["O", 0.4138, 0.7149, 0.967], ["N", 0.4455, 0.7852, 0.7033], ["O", 0.3897, 0.1925, 0.5886], ["O", 0.9436, 0.542, 0.7028], ["O", 0.0139, 0.0667, 0.7616], ["N", 0.9027, 0.2304, 0.6776], ["P", 0.1133, 0.4017, 0.7962], ["O", 0.6959, 0.5785, 0.6301], ["O", 0.811, 0.7476, 0.7677], ["O", 0.6992, 0.3377, 0.7757], ["P", 0.2465, 0.0845, 0.9414], ["O", 0.2565, 0.5452, 0.7211], ["O", 0.2607, 0.3196, 0.7054], ["P", 0.5392, 0.1267, 0.9449], ["Y", 0.9272, 0.4361, 0.6635], ["P", 0.4225, 0.3316, 0.7543], ["O", 0.0615, 0.1799, 0.8579], ["O", 0.6671, 0.7936, 0.6818], ["P", 0.297, 0.8205, 0.8498], ["N", 0.4753, 0.5621, 0.6989], ["O", 0.1682, 0.1036, 0.8014], ["O", 0.6342, 0.1545, 0.9228], ["O", 0.1943, 0.8855, 0.5903], ["Y", 0.8152, 0.006, 0.6633], ["O", 0.4023, 0.3903, 0.9657], ["N", 0.2258, 0.2086, 0.9298], ["P", 0.3196, 0.7027, 0.7968], ["O", 0.1919, 0.8113, 0.9662], ["O", 0.3946, 0.4647, 0.7454], ["O", 0.1563, 0.5115, 0.6289], ["O", 0.97, 0.7597, 0.7247], ["P", 0.2752, 0.6757, 0.7015], ["O", 0.3213, 0.7754, 0.6369], ["O", 0.4068, 0.0649, 0.7904], ["Y", 0.58, 0.6433, 0.7718], ["O", 0.9628, 0.932, 0.656], ["O", 0.2029, 0.4199, 0.8742], ["P", 0.8826, 0.208, 0.7086], ["O", 0.5025, 0.1099, 0.6925], ["O", 0.6769, 0.8694, 0.5896], ["O", 0.5024, 0.3163, 0.7318], ["P", 0.5573, 0.7287, 0.7036], ["Y", 0.5218, 0.5006, 0.6568], ["O", 0.241, 0.0793, 0.9713], ["O", 0.3882, 0.0998, 0.9319], ["N", 0.3181, 0.9669, 0.8487], ["N", 0.5272, 0.995, 0.5927], ["O", 0.9851, 0.7738, 0.8037], ["P", 0.4809, 0.3438, 0.5998], ["P", 0.0787, 0.7757, 0.9453], ["P", 0.0769, 0.9287, 0.6721], ["P", 0.509, 0.8485, 0.9503], ["O", 0.4489, 0.4489, 0.5857], ["P", 0.2832, 0.3622, 0.9461], ["O", 0.9617, 0.3352, 0.7883], ["O", 0.9232, 0.5948, 0.7663], ["O", 0.1263, 0.3828, 0.8266], ["P", 0.5507, 0.2216, 0.6696], ["O", 0.692, 0.9982, 0.6307], ["N", 0.152, 0.3474, 0.9645], ["P", 0.3383, 0.464, 0.7158], ["N", 0.1999, 0.5552, 0.7863], ["O", 0.8182, 0.0401, 0.7119], ["O", 0.8621, 0.0286, 0.9214], ["P", 0.8839, 0.6782, 0.7846], ["O", 0.8526, 0.6475, 0.5905], ["N", 0.2084, 0.5928, 0.6744], ["O", 0.0276, 0.765, 0.6775], ["O", 0.377, 0.0012, 0.7416], ["P", 0.6684, 0.9987, 0.6008], ["P", 0.8347, 0.0194, 0.9508], ["P", 0.004, 0.3341, 0.9512], ["O", 0.5587, 0.9865, 0.7655], ["O", 0.4376, 0.338, 0.6279], ["P", 0.4151, 0.9731, 0.7698], ["O", 0.4062, 0.6028, 0.6437], ["Y", 0.8912, 0.3949, 0.7529], ["N", 0.8702, 0.1766, 0.9623], ["O", 0.7592, 0.2245, 0.7213], ["O", 0.5163, 0.1448, 0.6437], ["Y", 0.898, 0.905, 0.7335], ["O", 0.3094, 0.8119, 0.7765], ["N", 0.309, 0.7339, 0.8263], ["O", 0.7371, 0.5597, 0.7999], ["O", 0.1714, 0.3124, 0.7814], ["O", 0.2194, 0.9943, 0.6595], ["N", 0.6467, 0.3906, 0.5934], ["O", 0.156, 0.3614, 0.5904], ["O", 0.7023, 0.3378, 0.671], ["Y", 0.2267, 0.5928, 0.9083], ["O", 0.8035, 0.1322, 0.5898], ["Y", 0.3228, 0.1398, 0.7096], ["O", 0.0005, 0.2979, 0.7276], ["P", 0.6334, 0.3938, 0.7945], ["O", 0.1258, 0.9344, 0.9319], ["N", 0.496, 0.9833, 0.9623], ["P", 0.2889, 0.6344, 0.6466], ["O", 0.0864, 0.9978, 0.6995], ["O", 0.6361, 0.7667, 0.731], ["N", 0.675, 0.8912, 0.9598], ["O", 0.2967, 0.626, 0.5884], ["O", 0.5723, 0.243, 0.9657], ["P", 0.7701, 0.53, 0.6109], ["P", 0.0347, 0.7004, 0.7064], ["O", 0.9362, 0.9808, 0.965], ["Y", 0.3528, 0.1491, 0.8259], ["N", 0.5077, 0.409, 0.7801], ["P", 0.1507, 0.1599, 0.7758], ["O", 0.459, 0.289, 0.6766], ["O", 0.3263, 0.4759, 0.9257], ["O", 0.0309, 0.498, 0.5877], ["O", 0.5807, 0.3196, 0.8203], ["N", 0.1926, 0.7455, 0.7132], ["O", 0.2633, 0.7338, 0.8746], ["O", 0.9343, 0.7155, 0.9587], ["N", 0.0297, 0.3625, 0.9209], ["O", 0.3088, 0.3196, 0.841], ["P", 0.182, 0.325, 0.8506], ["O", 0.8657, 0.4935, 0.6262], ["Y", 0.0465, 0.1968, 0.9009], ["Y", 0.5694, 0.0148, 0.7228], ["O", 0.0935, 0.6922, 0.9236], ["O", 0.4613, 0.8093, 0.9223], ["O", 0.9793, 0.4449, 0.9655], ["N", 0.2743, 0.1944, 0.7546]]}, "structure_after_r2scan": {"lattice_angstrom": [[9.567, 5.524, 0.0], [-9.567, 5.524, 0.0], [0.0, 0.0, 50.626]], "sites_fractional": [["Ga", 0.0025, 0.5022, 0.5522], ["Ga", 0.1724, 0.8384, 0.557], ["Ga", 0.9997, 0.9992, 0.5487], ["Ga", 0.168, 0.337, 0.554], ["Ga", 0.3327, 0.6682, 0.5527], ["Ga", 0.3408, 0.1658, 0.5531], ["Ga", 0.4961, 0.4974, 0.5517], ["Ga", 0.666, 0.8343, 0.5546], ["Ga", 0.5036, 0.0012, 0.5568], ["Ga", 0.6664, 0.3395, 0.5567], ["Ga", 0.8346, 0.6638, 0.5558], ["Ga", 0.8317, 0.168, 0.5545], ["N", 0.1673, 0.6719, 0.541], ["N", 0.3391, 0.0009, 0.5414], ["N", 0.1699, 0.1685, 0.5431], ["N", 0.3313, 0.5006, 0.5401], ["N", 0.5005, 0.8329, 0.5415], ["N", 0.5028, 0.3342, 0.5399], ["N", 0.6685, 0.6674, 0.543], ["N", 0.8341, 0.0012, 0.5409], ["N", 0.6675, 0.1731, 0.5426], ["N", 0.8341, 0.4996, 0.5418], ["N", 0.9999, 0.8317, 0.5425], ["N", 0.999, 0.3308, 0.5412], ["Ga", 0.1671, 0.6683, 0.5029], ["Ga", 0.3348, 0.9994, 0.5034], ["Ga", 0.169, 0.1687, 0.5027], ["Ga", 0.333, 0.5005, 0.5023], ["Ga", 0.4998, 0.8339, 0.5032], ["Ga", 0.5015, 0.3332, 0.5024], ["Ga", 0.6675, 0.6674, 0.5035], ["Ga", 0.8319, 0.0004, 0.5023], ["Ga", 0.6657, 0.1679, 0.504], ["Ga", 0.8323, 0.4987, 0.5033], ["Ga", 0.0004, 0.831, 0.5031], ["Ga", 0.9992, 0.3325, 0.5029], ["N", 0.0, 0.5, 0.4903], ["N", 0.1667, 0.8333, 0.4903], ["N", 0.0, 0.0, 0.4903], ["N", 0.1667, 0.3333, 0.4903], ["N", 0.3333, 0.6667, 0.4903], ["N", 0.3333, 0.1667, 0.4903], ["N", 0.5, 0.5, 0.4903], ["N", 0.6667, 0.8333, 0.4903], ["N", 0.5, 0.0, 0.4903], ["N", 0.6667, 0.3333, 0.4903], ["N", 0.8333, 0.6667, 0.4903], ["N", 0.8333, 0.1667, 0.4903], ["Ga", 0.0, 0.5, 0.4516], ["Ga", 0.1667, 0.8333, 0.4516], ["Ga", 0.0, 0.0, 0.4516], ["Ga", 0.1667, 0.3333, 0.4516], ["Ga", 0.3333, 0.6667, 0.4516], ["Ga", 0.3333, 0.1667, 0.4516], ["Ga", 0.5, 0.5, 0.4516], ["Ga", 0.6667, 0.8333, 0.4516], ["Ga", 0.5, 0.0, 0.4516], ["Ga", 0.6667, 0.3333, 0.4516], ["Ga", 0.8333, 0.6667, 0.4516], ["Ga", 0.8333, 0.1667, 0.4516], ["N", 0.1667, 0.6667, 0.439], ["N", 0.3333, 1.0, 0.439], ["N", 0.1667, 0.1667, 0.439], ["N", 0.3333, 0.5, 0.439], ["N", 0.5, 0.8333, 0.439], ["N", 0.5, 0.3333, 0.439], ["N", 0.6667, 0.6667, 0.439], ["N", 0.8333, 1.0, 0.439], ["N", 0.6667, 0.1667, 0.439], ["N", 0.8333, 0.5, 0.439], ["N", 0.0, 0.8333, 0.439], ["N", 1.0, 0.3333, 0.439], ["Ga", 0.1667, 0.6667, 0.4003], ["Ga", 0.3333, 1.0, 0.4003], ["Ga", 0.1667, 0.1667, 0.4003], ["Ga", 0.3333, 0.5, 0.4003], ["Ga", 0.5, 0.8333, 0.4003], ["Ga", 0.5, 0.3333, 0.4003], ["Ga", 0.6667, 0.6667, 0.4003], ["Ga", 0.8333, 1.0, 0.4003], ["Ga", 0.6667, 0.1667, 0.4003], ["Ga", 0.8333, 0.5, 0.4003], ["Ga", 0.0, 0.8333, 0.4003], ["Ga", 1.0, 0.3333, 0.4003], ["N", 0.0, 0.5, 0.3877], ["N", 0.1667, 0.8333, 0.3877], ["N", 0.0, 0.0, 0.3877], ["N", 0.1667, 0.3333, 0.3877], ["N", 0.3333, 0.6667, 0.3877], ["N", 0.3333, 0.1667, 0.3877], ["N", 0.5, 0.5, 0.3877], ["N", 0.6667, 0.8333, 0.3877], ["N", 0.5, 0.0, 0.3877], ["N", 0.6667, 0.3333, 0.3877], ["N", 0.8333, 0.6667, 0.3877], ["N", 0.8333, 0.1667, 0.3877], ["Ga", 0.0, 0.5, 0.349], ["Ga", 0.1667, 0.8333, 0.349], ["Ga", 0.0, 0.0, 0.349], ["Ga", 0.1667, 0.3333, 0.349], ["Ga", 0.3333, 0.6667, 0.349], ["Ga", 0.3333, 0.1667, 0.349], ["Ga", 0.5, 0.5, 0.349], ["Ga", 0.6667, 0.8333, 0.349], ["Ga", 0.5, 0.0, 0.349], ["Ga", 0.6667, 0.3333, 0.349], ["Ga", 0.8333, 0.6667, 0.349], ["Ga", 0.8333, 0.1667, 0.349], ["N", 0.1667, 0.6667, 0.3364], ["N", 0.3333, 1.0, 0.3364], ["N", 0.1667, 0.1667, 0.3364], ["N", 0.3333, 0.5, 0.3364], ["N", 0.5, 0.8333, 0.3364], ["N", 0.5, 0.3333, 0.3364], ["N", 0.6667, 0.6667, 0.3364], ["N", 0.8333, 1.0, 0.3364], ["N", 0.6667, 0.1667, 0.3364], ["N", 0.8333, 0.5, 0.3364], ["N", 0.0, 0.8333, 0.3364], ["N", 1.0, 0.3333, 0.3364], ["H", 0.3333, 1.0, 0.3162], ["H", 0.1667, 0.1667, 0.3162], ["H", 0.3333, 0.5, 0.3162], ["H", 0.5, 0.8333, 0.3162], ["H", 0.6667, 0.6667, 0.3162], ["H", 0.6667, 0.1667, 0.3162], ["H", 0.8333, 0.5, 0.3162], ["H", 0.0, 0.8333, 0.3162], ["H", 1.0, 0.3333, 0.3162], ["Ga", 0.9977, 0.4932, 0.0006], ["Ga", 0.1715, 0.8358, 0.0015], ["Ga", 0.9979, 0.0025, 0.0002], ["Ga", 0.1638, 0.3346, 0.0017], ["Ga", 0.3394, 0.6724, 0.0013], ["Ga", 0.3295, 0.1645, 0.0017], ["Ga", 0.487, 0.4886, 0.998], ["Ga", 0.6665, 0.8371, 0.9981], ["Ga", 0.5003, 0.9985, 0.0002], ["Ga", 0.656, 0.3214, 0.9988], ["Ga", 0.8461, 0.6729, 0.9955], ["Ga", 0.8354, 0.1664, 0.0007], ["N", 0.1657, 0.6627, 0.0126], ["N", 0.3367, 0.0006, 0.0138], ["N", 0.1635, 0.1679, 0.0137], ["N", 0.3339, 0.5027, 0.013], ["N", 0.5045, 0.8367, 0.0142], ["N", 0.4977, 0.3321, 0.0128], ["N", 0.6667, 0.6626, 0.007], ["N", 0.8304, 0.9978, 0.0138], ["N", 0.6681, 0.1655, 0.0127], ["N", 0.8277, 0.4977, 0.0096], ["N", 0.0019, 0.8356, 0.012], ["N", 0.9976, 0.3312, 0.0148], ["Ga", 0.1667, 0.6656, 0.0512], ["Ga", 0.3344, 0.0001, 0.0518], ["Ga", 0.1655, 0.1665, 0.0517], ["Ga", 0.3337, 0.5005, 0.0513], ["Ga", 0.5014, 0.8346, 0.0517], ["Ga", 0.5, 0.3335, 0.0512], ["Ga", 0.667, 0.6664, 0.0493], ["Ga", 0.8325, 0.9998, 0.0514], ["Ga", 0.6671, 0.1663, 0.0511], ["Ga", 0.8319, 0.4998, 0.0499], ["Ga", 0.9998, 0.8338, 0.0508], ["Ga", 0.9995, 0.3326, 0.0521], ["N", 0.0, 0.5, 0.0639], ["N", 0.1667, 0.8333, 0.0639], ["N", 0.0, 0.0, 0.0639], ["N", 0.1667, 0.3333, 0.0639], ["N", 0.3333, 0.6667, 0.0639], ["N", 0.3333, 0.1667, 0.0639], ["N", 0.5, 0.5, 0.0639], ["N", 0.6667, 0.8333, 0.0639], ["N", 0.5, 0.0, 0.0639], ["N", 0.6667, 0.3333, 0.0639], ["N", 0.8333, 0.6667, 0.0639], ["N", 0.8333, 0.1667, 0.0639], ["Ga", 0.0, 0.5, 0.1026], ["Ga", 0.1667, 0.8333, 0.1026], ["Ga", 0.0, 0.0, 0.1026], ["Ga", 0.1667, 0.3333, 0.1026], ["Ga", 0.3333, 0.6667, 0.1026], ["Ga", 0.3333, 0.1667, 0.1026], ["Ga", 0.5, 0.5, 0.1026], ["Ga", 0.6667, 0.8333, 0.1026], ["Ga", 0.5, 0.0, 0.1026], ["Ga", 0.6667, 0.3333, 0.1026], ["Ga", 0.8333, 0.6667, 0.1026], ["Ga", 0.8333, 0.1667, 0.1026], ["N", 0.1667, 0.6667, 0.1152], ["N", 0.3333, 1.0, 0.1152], ["N", 0.1667, 0.1667, 0.1152], ["N", 0.3333, 0.5, 0.1152], ["N", 0.5, 0.8333, 0.1152], ["N", 0.5, 0.3333, 0.1152], ["N", 0.6667, 0.6667, 0.1152], ["N", 0.8333, 1.0, 0.1152], ["N", 0.6667, 0.1667, 0.1152], ["N", 0.8333, 0.5, 0.1152], ["N", 0.0, 0.8333, 0.1152], ["N", 1.0, 0.3333, 0.1152], ["Ga", 0.1667, 0.6667, 0.1539], ["Ga", 0.3333, 1.0, 0.1539], ["Ga", 0.1667, 0.1667, 0.1539], ["Ga", 0.3333, 0.5, 0.1539], ["Ga", 0.5, 0.8333, 0.1539], ["Ga", 0.5, 0.3333, 0.1539], ["Ga", 0.6667, 0.6667, 0.1539], ["Ga", 0.8333, 1.0, 0.1539], ["Ga", 0.6667, 0.1667, 0.1539], ["Ga", 0.8333, 0.5, 0.1539], ["Ga", 0.0, 0.8333, 0.1539], ["Ga", 1.0, 0.3333, 0.1539], ["N", 0.0, 0.5, 0.1665], ["N", 0.1667, 0.8333, 0.1665], ["N", 0.0, 0.0, 0.1665], ["N", 0.1667, 0.3333, 0.1665], ["N", 0.3333, 0.6667, 0.1665], ["N", 0.3333, 0.1667, 0.1665], ["N", 0.5, 0.5, 0.1665], ["N", 0.6667, 0.8333, 0.1665], ["N", 0.5, 0.0, 0.1665], ["N", 0.6667, 0.3333, 0.1665], ["N", 0.8333, 0.6667, 0.1665], ["N", 0.8333, 0.1667, 0.1665], ["Ga", 0.0, 0.5, 0.2052], ["Ga", 0.1667, 0.8333, 0.2052], ["Ga", 0.0, 0.0, 0.2052], ["Ga", 0.1667, 0.3333, 0.2052], ["Ga", 0.3333, 0.6667, 0.2052], ["Ga", 0.3333, 0.1667, 0.2052], ["Ga", 0.5, 0.5, 0.2052], ["Ga", 0.6667, 0.8333, 0.2052], ["Ga", 0.5, 0.0, 0.2052], ["Ga", 0.6667, 0.3333, 0.2052], ["Ga", 0.8333, 0.6667, 0.2052], ["Ga", 0.8333, 0.1667, 0.2052], ["N", 0.1667, 0.6667, 0.2178], ["N", 0.3333, 1.0, 0.2178], ["N", 0.1667, 0.1667, 0.2178], ["N", 0.3333, 0.5, 0.2178], ["N", 0.5, 0.8333, 0.2178], ["N", 0.5, 0.3333, 0.2178], ["N", 0.6667, 0.6667, 0.2178], ["N", 0.8333, 1.0, 0.2178], ["N", 0.6667, 0.1667, 0.2178], ["N", 0.8333, 0.5, 0.2178], ["N", 0.0, 0.8333, 0.2178], ["N", 1.0, 0.3333, 0.2178], ["H", 0.3333, 1.0, 0.238], ["H", 0.1667, 0.1667, 0.238], ["H", 0.3333, 0.5, 0.238], ["H", 0.5, 0.8333, 0.238], ["H", 0.6667, 0.6667, 0.238], ["H", 0.6667, 0.1667, 0.238], ["H", 0.8333, 0.5, 0.238], ["H", 0.0, 0.8333, 0.238], ["H", 1.0, 0.3333, 0.238], ["Y", 0.3538, 0.964, 0.6204], ["O", 0.4077, 0.6771, 0.7899], ["P", 0.1627, 0.5009, 0.5982], ["O", 0.4078, 0.7109, 0.9669], ["N", 0.4331, 0.7785, 0.705], ["O", 0.3884, 0.1905, 0.589], ["O", 0.9265, 0.5366, 0.7048], ["O", 0.9853, 0.0546, 0.7642], ["N", 0.8797, 0.2243, 0.6818], ["P", 0.08, 0.3782, 0.7979], ["O", 0.6931, 0.5749, 0.6308], ["O", 0.7847, 0.7349, 0.7717], ["O", 0.6778, 0.3257, 0.7784], ["P", 0.2348, 0.0765, 0.9415], ["O", 0.242, 0.538, 0.7218], ["O", 0.2419, 0.3111, 0.706], ["P", 0.5282, 0.1214, 0.9453], ["Y", 0.9062, 0.4265, 0.6668], ["P", 0.3965, 0.3162, 0.7556], ["O", 0.0423, 0.1697, 0.857], ["O", 0.6594, 0.7883, 0.6855], ["P", 0.2576, 0.7959, 0.8491], ["N", 0.4625, 0.5533, 0.7008], ["O", 0.144, 0.0909, 0.8029], ["O", 0.6267, 0.1565, 0.9237], ["O", 0.1988, 0.8811, 0.5909], ["Y", 0.8017, 0.0026, 0.6672], ["O", 0.3912, 0.3811, 0.9662], ["N", 0.2137, 0.2004, 0.9301], ["P", 0.2689, 0.6756, 0.795], ["O", 0.1838, 0.8054, 0.9661], ["O", 0.3724, 0.4511, 0.7467], ["O", 0.1575, 0.5101, 0.6291], ["O", 0.96, 0.7512, 0.7292], ["P", 0.2629, 0.6697, 0.7027], ["O", 0.3271, 0.7714, 0.638], ["O", 0.3677, 0.0339, 0.7918], ["Y", 0.5516, 0.625, 0.775], ["O", 0.9525, 0.9331, 0.658], ["O", 0.1871, 0.4031, 0.8754], ["P", 0.8626, 0.2023, 0.7131], ["O", 0.4921, 0.1083, 0.6946], ["O", 0.6813, 0.8697, 0.5902], ["O", 0.477, 0.3002, 0.7332], ["P", 0.543, 0.7198, 0.7063], ["Y", 0.5208, 0.4934, 0.6593], ["O", 0.2291, 0.0708, 0.9716], ["O", 0.3773, 0.0924, 0.9324], ["N", 0.2795, 0.9422, 0.851], ["N", 0.5324, 0.9954, 0.5931], ["O", 0.946, 0.7557, 0.81], ["P", 0.4792, 0.3419, 0.6004], ["P", 0.0701, 0.7685, 0.9453], ["P", 0.0546, 0.9246, 0.6768], ["P", 0.5038, 0.844, 0.9502], ["O", 0.446, 0.4457, 0.5861], ["P", 0.2738, 0.355, 0.9461], ["O", 0.925, 0.2937, 0.7931], ["O", 0.8986, 0.5848, 0.7716], ["O", 0.1201, 0.3847, 0.8279], ["P", 0.5322, 0.2154, 0.6715], ["O", 0.696, 0.0001, 0.6314], ["N", 0.1447, 0.343, 0.9648], ["P", 0.322, 0.4544, 0.7169], ["N", 0.1385, 0.5283, 0.7855], ["O", 0.7944, 0.0336, 0.716], ["O", 0.8531, 0.0214, 0.9219], ["P", 0.8534, 0.6644, 0.7895], ["O", 0.853, 0.6435, 0.5914], ["N", 0.1989, 0.5899, 0.6751], ["O", 0.0033, 0.761, 0.6812], ["O", 0.3517, 0.9899, 0.7422], ["P", 0.6744, 0.9996, 0.6016], ["P", 0.8279, 0.0128, 0.9513], ["P", 0.9959, 0.3265, 0.9514], ["O", 0.522, 0.96, 0.7671], ["O", 0.4383, 0.3369, 0.6286], ["P", 0.3787, 0.9493, 0.7701], ["O", 0.4002, 0.5915, 0.6462], ["Y", 0.8805, 0.3899, 0.7588], ["N", 0.864, 0.1698, 0.9629], ["O", 0.7419, 0.2218, 0.7259], ["O", 0.5026, 0.1357, 0.6459], ["Y", 0.8717, 0.8887, 0.7371], ["O", 0.267, 0.7863, 0.7743], ["N", 0.2626, 0.7158, 0.8242], ["O", 0.702, 0.5417, 0.803], ["O", 0.1497, 0.3009, 0.7833], ["O", 0.2063, 0.9958, 0.6686], ["N", 0.6449, 0.3891, 0.5938], ["O", 0.1558, 0.3628, 0.5905], ["O", 0.6804, 0.3412, 0.6722], ["Y", 0.2092, 0.5747, 0.907], ["O", 0.8084, 0.133, 0.5903], ["Y", 0.2973, 0.1259, 0.7106], ["O", 0.9831, 0.2904, 0.7314], ["P", 0.6043, 0.3756, 0.7967], ["O", 0.1152, 0.9265, 0.932], ["N", 0.4899, 0.9783, 0.9624], ["P", 0.2856, 0.6277, 0.6481], ["O", 0.0478, 0.9875, 0.704], ["O", 0.6148, 0.7521, 0.7342], ["N", 0.6691, 0.8867, 0.9605], ["O", 0.2985, 0.6279, 0.5887], ["O", 0.5564, 0.2329, 0.967], ["P", 0.7681, 0.5263, 0.612], ["P", 0.0196, 0.694, 0.7093], ["O", 0.9295, 0.9745, 0.9654], ["Y", 0.3241, 0.124, 0.8273], ["N", 0.4798, 0.3905, 0.7816], ["P", 0.1256, 0.1466, 0.7773], ["O", 0.4356, 0.2773, 0.6776], ["O", 0.3191, 0.4699, 0.926], ["O", 0.0331, 0.5019, 0.5881], ["O", 0.5494, 0.2965, 0.8219], ["N", 0.1783, 0.7369, 0.7144], ["O", 0.232, 0.7039, 0.8732], ["O", 0.9269, 0.7096, 0.9591], ["N", 0.0202, 0.3516, 0.9211], ["O", 0.2928, 0.3073, 0.8417], ["P", 0.1669, 0.3139, 0.8507], ["O", 0.8601, 0.4853, 0.6272], ["Y", 0.0303, 0.1849, 0.8999], ["Y", 0.5544, 0.0106, 0.7254], ["O", 0.083, 0.683, 0.9239], ["O", 0.4616, 0.8082, 0.9221], ["O", 0.9704, 0.4366, 0.9657], ["N", 0.2469, 0.1806, 0.7558]]}, "definitions": "The barrier for holes is the channel's valence edge less the insulator's, and that for electrons is the insulator's conduction edge less the channel's. By our own rule, the glass's valence edge passes over one filled level for every 20 anions, which in oxides usually puts it 0.2 to 0.7 eV under the highest, and with nitrogen can put it further. Its conduction edge passes over up to as many empty levels that are spread over fewer than ten atoms.", "run_times": ["r²SCAN and HSE06 on the channel's crystal (4 atoms): 11 s on 16 vCPUs (Intel Xeon).", "melt, quench and vibrations of the glass with PET-MAD, 6 runs (111 atoms): 2,135 to 3,174 s each on 4 vCPUs (AMD EPYC).", "r²SCAN relaxation of the glass in the DFT code, 4 runs (111 atoms): 310 to 670 s each on 16 vCPUs (AMD EPYC, Intel Xeon).", "levels of the glass in the DFT code, once with HSE06 and twice with dielectric-dependent PBE0, 4 runs (111 atoms): 219 to 534 s each on 16 vCPUs (AMD EPYC, Intel Xeon).", "r²SCAN relaxation of the glass in the DFT code, with no result, 2 runs: 648 to 773 s each on 16 vCPUs (AMD EPYC).", "melt and quench of the insulator on the channel with PET-MAD, 10 runs (296 atoms): 713 to 2,652 s each on 16 vCPUs (AMD EPYC, Intel Xeon).", "r²SCAN relaxation of the stack in the DFT code, 10 runs (386 atoms): 620 to 1,582 s each on 16 vCPUs (AMD EPYC, Intel Xeon)."]}